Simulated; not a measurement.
{"formula": "V2Fe2Co2GaAl", "space_group": "P-4m2", "property": "magnetic moments under pressure", "method": {"name": "r²SCAN, from cells of slightly less and more volume with the shape and atoms relaxed, at 0 K", "program": "dft", "known_error": "In our tests of r²SCAN on three strongly magnetic metals, the net moment's fall with pressure was within 12% of the measured one in two of them, but three times too small in YFe₂, and in 29 crystals whose d ln m/d ln V was 1 or more, another meta-GGA found no magnetic order in half, and typically differed by a factor of two in the rest."}, "notes": ["The remaining notes are on the crystal's structure and ground state.", "r²SCAN puts the magnetic metals Cr, Fe and Co too low in energy beside many of their compounds, so one that has been made can seem unstable, most of all where that element is among its competing phases.", "r²SCAN can give a metal moments that are too large, or that the real one lacks, and can choose the wrong order."], "caution": "The crystal's structure or ground state is in some doubt; see the notes after the results.", "structure": {"cell": {"a": 4.033, "c": 5.81}, "sites": [["V", "1a", 0, 0, 0], ["V", "1c", 0.5, 0.5, 0.5], ["Fe", "2g", 0, 0.5, 0.2506], ["Co", "2g", 0, 0.5, 0.7487], ["Ga", "1b", 0.5, 0.5, 0], ["Al", "1d", 0, 0, 0.5]], "relaxed_in": "r²SCAN", "starting_structure": "a calculated one from the Open Quantum Materials Database"}, "values": {"log_moment_slope_with_log_volume": 2.41, "hydrostatic_bulk_modulus_GPa": 181}, "ground_state": {"method": "r²SCAN", "program": "dft", "energy_above_hull_meV_per_atom": 23, "magnetic_order": "antiferromagnetic"}, "notes_on_the_results": {"notes": ["With 2% less and more volume (steps of 0.02 in ln V), and the shape and atoms relaxed, in the same magnetic order, the pressure changes by +3.80 and −3.43 GPa, which is a bulk modulus of 181 GPa. Each 1% of volume changes a by 0.34% and c by 0.33%.", "The integral of the spin density's size, which is 0.85 μB per atom, changes by −4.79% when squeezed and by +4.84% when stretched, so d ln m/d ln V is 2.41.", "The remaining notes are on the crystal's structure and ground state.", "In its magnetic order, a distortion strains the crystal by up to 1.9%, which is averaged out in the structure that is given."]}, "run_times": {"this_property": ["r²SCAN relaxation in a fixed cell, 6 runs (16 atoms, 432 k-points, spin-polarised): from 52 s to 2.5 min (both of those: 3 steps) on 16 vCPUs, summing to 9.6 min."]}}